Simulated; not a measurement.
{"formula": "Th7Pt3", "space_group": "P6_3mc", "property": "orbital make-up of the electronic states", "method": {"name": "r²SCAN, with Löwdin's projections of the states", "program": "our DFT code", "known_error": "In our tests on 61 crystals, our DFT code and VASP agreed within 0.05 eV on a centre and 1 point on a share nine times in ten, but another choice of orbitals often changes a share by 10 to 60% of itself, and typically moves a centre by 0.1 eV, or by 0.3 for an early metal's d and 0.7 for a metal's p."}, "notes": ["Our DFT code projects the states on free atoms' orbitals, made orthogonal by Löwdin's method, and our own script averages over energy, so counts and shares are approximate.", "A shell's centre is the mean energy of the middle 80% of its filled states, over all its element's atoms, and its marks are the means around their 10% and 90% points. Its count includes its share of the bonds, so a formally empty shell has one too.", "Energies are from the Fermi level, and states are counted down to −12 eV, or −17 for Th 6d. A shell may have gaps between its marks, so its centre is a mean and needn't be a level. Weight in a distant band can pull a mark far out, and the centre too.", "Densities of states are of both spins, and are converged to about 5%, except beside narrow peaks and in dips. Those at the Fermi level are averaged over about 0.1 eV, so beside a steep edge they take in its tail.", "The rest of the states lies in shells that aren't named, such as most elements' outer s, or in no orbital, as between the atoms. Most metals' empty p shells aren't projected on, so their neighbours' counts and shares take in part of that weight.", "The d shell of Th is wide enough to take in part of the neighbours' states, so its weight in the filled states and at the Fermi level can be too high.", "The f shell of Th is empty in the free atom, so its count is mixed in from other states, and its weight in the filled states and at the Fermi level depends much on the projection.", "These states are calculated without spin–orbit coupling, which would split Pt 5d, Th 5f and Th 6d."], "values": {"filled_shells": {"Th 6d": {"electrons_per_atom": 2.9, "centre_eV": -1.93, "lower_mark_eV": -4.6, "upper_mark_eV": -0.3}, "Th 5f": {"electrons_per_atom": 0.5, "centre_eV": -1.63, "lower_mark_eV": -4.3, "upper_mark_eV": -0.2}, "Pt 5d": {"electrons_per_atom": 8.7, "centre_eV": -4.15, "lower_mark_eV": -4.7, "upper_mark_eV": -3.3}}, "states_at_the_fermi_level_per_eV_per_atom": 1.13, "mean_states_per_eV_per_atom_in_ranges_from_the_fermi_level": {"−1.5 to 0 eV": 1.02, "−0.3 to 0 eV": 0.95, "0 to 0.3 eV": 1.08, "0 to 1.5 eV": 1.37}, "shares_at_the_fermi_level_percent": {"Th 6d": 61, "Th 5f": 21, "Pt 5d": 4, "the rest": 15}, "states_at_the_fermi_level_per_eV_per_atom_of_its_element": {"Th 6d": 0.98, "Th 5f": 0.33, "Pt 5d": 0.14}}, "structure": {"cell": {"a": 10.12, "c": 6.383}, "sites": [["Th", "2b", "1/3", "2/3", 0], ["Th", "6c", 0.1288, 0.8712, 0.1516], ["Th", "6c", 0.4575, 0.5425, 0.4404], ["Pt", "6c", 0.1883, 0.8117, 0.7161]], "relaxed_in": "r²SCAN", "starting_structure": "a calculated one from the Materials Project"}, "ground_state": {"method": "r²SCAN", "program": "our DFT code", "energy_above_hull_meV_per_atom": 0, "magnetic_order": "none"}, "notes_on_the_results": {"notes": ["Within 1.5 eV of the Fermi level the density of states, per eV and atom and averaged over about 0.1 eV, is highest (2.07) at the upper end of that range. Within 1.5 eV of the Fermi level it is lowest (0.65) at the lower end of that range."]}, "run_times": {"this_property": ["Our DFT code, r²SCAN single point with density of states (20 atoms, 96 k-points, 704-point k-mesh for the density of states): 2.2 min on 16 vCPUs (AMD EPYC)."]}}